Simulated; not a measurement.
{"formula": "Y3VO6", "space_group": "R-3", "property": "magnetic ordering temperature, exchange couplings and magnons", "method": {"name": "r²SCAN+U (U = 1 eV on V) fit to collinear orders' energies, with a classical Monte Carlo", "program": "The DFT code and UppASD 6.0.2", "known_error": "On oxides and fluorides with a U it was mostly too low, and came within a quarter of the measured ordering temperature for 7 of 9 in our first test but only 1 of 11 in a second, where it gave 0.1 to 2 times the measured one, and it was far too high for a ferromagnetic iodide."}, "notes": ["These values belong to the calculated collinear order, which may well not be the real one, and another order would have others.", "The couplings are from the energies of collinear orders, with the relaxed crystal held. 13 runs were made, in cells of up to 40 atoms. The k-meshes have 18 to 54 points.", "The model leaves out anisotropy, which can hold a collinear order against a small gain.", "The Curie–Weiss temperature is much rougher than an ordering temperature, and can have the wrong sign where couplings compete.", "A coupling's neighbours are the number of such pairs that an atom of its first site has, on average.", "With the same couplings, quantum spins S would have mean-field and Curie–Weiss temperatures (S + 1)/S times as large as these classical ones.", "With a U the couplings and magnons may still be too strong. Classical spins order too low, which can hide that in the temperature.", "An element's sites are numbered as they come in the structure.", "The remaining notes are on the crystal's structure and ground state.", "In our tests on oxides, the gap in r²SCAN with a U missed measured ones by 0.5 eV on average, and was about as often too wide as too narrow.", "r²SCAN+U can choose the wrong magnetic order, or give one to a crystal that really has none."], "caution": "Some of these results are doubtful; see the notes after them.", "structure": {"cell": {"a": 9.382, "c": 10.703}, "sites": [["Y", "18f", 0.0426, 0.2679, 0.2019], ["V", "3a", 0, 0, 0], ["V", "3b", 0, 0, 0.5], ["O", "18f", 0.0278, 0.1847, 0.8849], ["O", "18f", 0.028, 0.2038, 0.4027]], "relaxed_in": "r²SCAN+U (U = 1 eV on V)", "starting_structure": "a calculated one from the Alexandria database"}, "values": {"curie_temperature_K": null, "mean_field_temperature_K": null, "curie_weiss_temperature_K": 1.4, "model_keeps_the_order": false, "magnon_bandwidth_meV": null, "mean_spins_with_what_they_induce_μB": {"V1": 2.0, "V2": 2.0}, "chief_couplings": [{"pair": "V1–V2", "distance_Å": 5.35, "neighbours": 2, "J_meV": 0.01}, {"pair": "V1–V2", "distance_Å": 5.7, "neighbours": 6, "J_meV": -0.02}, {"pair": "V1–V1", "distance_Å": 6.49, "neighbours": 6, "J_meV": 0.09}, {"pair": "V1–V1", "distance_Å": 8.96, "neighbours": 6, "J_meV": 0.0}, {"pair": "V2–V2", "distance_Å": 6.49, "neighbours": 6, "J_meV": 0.06}]}, "ground_state": {"method": "r²SCAN+U", "program": "dft", "energy_above_hull_meV_per_atom": 22, "magnetic_order": "ferromagnetic", "kind_of_order_is_decided_in_this_method": false}, "notes_on_the_results": {"notes": ["They are fitted to E = −Σ J e·e over pairs of unit vectors, so a positive J favours parallel spins. There are 6 couplings, out to 9.0 Å, which take in those of longer bonds. Of the couplings, 1 is too small to tell from none, and taken as none. The fit misses the energies by 0.00 meV per spin, where those energies span 0.50 meV per spin. One of the orders lies 0.09 meV per spin below the calculated order.", "All of one atom's couplings add up to: V1 +0.47, V2 +0.28 meV.", "Cooled in UppASD, the model ends in another collinear order, 0.09 meV per spin below this order. That gain is 31.5% of the cooled state's energy. In that state the V1–V2 pairs at 5.35 Å that are parallel in this order have a mean cosine of −1.00, and the V1–V2 pairs at 5.70 Å that are parallel in this order have a mean cosine of −1.00.", "In a classical Monte Carlo (UppASD) the cooled state orders at 1.7 K, against 2.3 K in mean field. Since that state isn't the collinear order that was calculated, neither of its temperatures is given as a value.", "The remaining notes are on the crystal's structure and ground state.", "The magnetic order is undecided, since the lowest states are too close to rank with confidence."]}, "run_times": {"this_property": ["r²SCAN+U single point, 11 runs (40 atoms, spin-polarised): from 12 s (3×3×3 k-mesh) to 36 s (18 k-points) on 16 vCPUs (AMD EPYC), summing to 3.9 min.", "r²SCAN+U single point, 2 runs (20 atoms, 54 k-points, spin-polarised): 16 s each on 4 vCPUs (AMD EPYC).", "UppASD, classical Heisenberg Monte Carlo temperature scan with the model's ground state (2 spins and 17 couplings per cell, supercells of some thousands of spins): 25 s on 16 vCPUs (AMD EPYC).", "Together these used 71 vCPU-minutes."]}}